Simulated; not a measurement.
{"reaction": "WOBr4 + NH3 → WOBr3(NH2) + HBr", "what": "Exchange of Br in tetrabromooxotungsten with NH3, in the gas", "ligands": {"NH2": "amido"}, "about": "Each species is calculated as one uncharged molecule in vacuum, in its lowest form found, whatever its form in a real solid, liquid or vapour. Molecules are chosen to fill series, and some have never been made.", "series": ["Exchange of X in W(O)X4 with NH3, in the gas", "Exchange of Br in WOBr4 with a co-reactant, in the gas"], "method": {"program": "The DFT code, in Gaussian basis sets, with all electrons and scalar relativity (X2C).", "structures": "Shapes, conformers and spins were searched with the learned potential OrbMol-v2. The lowest few of each spin were then relaxed in PBE0-D3(BJ), which also gave the harmonic vibrations. That used x2c-TZVPPall on C and H, and the energies' basis on other atoms.", "energies": "Single points on those structures, each with a search for lower electronic states, in x2c-TZVPPall (quadruple zeta from K on) with added diffuse functions, and with no counterpoise correction. Open shells are unrestricted, and so is a singlet where that lowers it. Each species has the spin that is lowest in ωB97M-V, which is the main method. ωB97M(2) is a double hybrid.", "CCSD(T)": "On restricted Hartree–Fock orbitals, in x2c-TZVPPall, plus MP2's change on going to x2c-QZVPPall with added diffuse functions. Hf to Hg instead have cc-pwCVTZ-PP and cc-pwCVQZ-PP, with core potentials. The valence is correlated, with any shells just under it, and the rest is frozen. It isn't extrapolated to a complete basis.", "thermal_terms": "An ideal gas at 1 bar, of rigid rotors with PBE0-D3(BJ)'s unscaled harmonic vibrations. The entropy of modes under about 100 cm⁻¹ is damped by Grimme's formula. Only one conformer counts, so entropies and free energies of floppy molecules are rough. All the methods share these terms, and the spin–orbit shift.", "charges_and_bond_orders": "Intrinsic charges and spin populations come from the DFT code's own form of intrinsic atomic orbitals, and bond orders are Wiberg–Mayer indices in similar orbitals.", "spin_orbit_coupling": "Its shift is that of self-consistent two-component PBE0, in a triple-zeta basis with spin–orbit core potentials on heavy atoms. A light degenerate radical has its first-order lowering instead, and a free F, Cl or Br atom has its hydride's shift plus that lowering (an atom's from the DFT code's built-in PBE atom)."}, "check_against_measurements": "This reaction counts as unchecked, as the check had too few cases like it. On 30 measured exchange enthalpies (nearly all the mean, per ligand, of replacing all of a centre's halides, methyls or hydrides with HF or water), ωB97M-V is off by a mean of 5 kJ/mol (11%), and passes the marks that were set beforehand.", "check_of_the_search": "Of 139 random reactions that were searched again, with 2.5 times the effort and other random starts, 0 of 263 species and 2 of 32 saddles came out over 4 kJ/mol lower. The largest fall in a barrier was 41 kJ/mol (13%). The reaction enthalpies moved by a mean of 0.1 kJ/mol (0.04%). That leaves out 1 whose repeat hadn't ended.", "doubts": ["Some of these results are doubtful; see the notes after them."], "products_less_reactants": {"enthalpy_at_298_K_kJ_per_mol": {"ωB97M-V": 16.3, "PBE0-D3(BJ)": 27.0, "r²SCAN-D4": 28.1, "ωB97M(2)": 24.6, "CCSD(T)": 17.4}, "agreement": "The 5 values agree on its sign. They span 12 kJ/mol, or 73% of ωB97M-V's.", "its_parts_kJ_per_mol": {"ωB97M-V electronic energy": 25.5, "spin–orbit shift": 1.1, "PBE0-D3(BJ) zero-point energy": -9.7, "heating to 298 K": -0.6}, "PBE0-D3(BJ)_entropy_at_298_K_J_per_mol_K": 15, "ωB97M-V_Gibbs_energy_at_1_bar_kJ_per_mol": {"298 K": 12, "500 K": 9, "700 K": 5}, "D3(BJ)_dispersion's_part_of_PBE0's_value_kJ_per_mol": 1.5}, "barrier": {"path": "One step, in the reactant's spin, in which one molecule of the co-reactant binds to the centre, and passes a hydrogen to the leaving ligand's donor atom. No other mechanism was searched, and one may be faster. Any complex of the two reactants isn't calculated here. Where a Lewis acid meets a base such as NH3 or H2O, the barrier from their complex can be higher by 100 kJ/mol or more.", "search": "It's the lowest found in 16 tries with the learned potential OrbMol-v2, refined in ωB97M-V. It was followed downhill to both sides in ωB97M-V too.", "check_against_measurements": "This kind of step is unchecked, as the check had no such case. A check on 9 measured activation energies (of β-hydride elimination from alkyls of B, Al and Ga, and of the decay of SiH4, Si2H6 and GeH4) missed its marks, as only 5 gave a saddle in PBE0. With ωB97M-V added for such saddles, 9 of the same cases give one, and ωB97M-V is off by a mean of 10 kJ/mol (6.3%), and most on Si2H6, whose saddle lies under its products. Its changes between like molecules are 83% off, and too few are clear for a verdict.", "notes": ["PBE0-D3(BJ) gave no saddle here that could be followed down to both sides, so for this barrier the structures and vibrations of the saddle and the reactants are ωB97M-V's."], "from_the_separate_reactants_to_the_saddle_without_tunnelling": {"enthalpy_at_298_K_kJ_per_mol": {"ωB97M-V": 60.9, "PBE0-D3(BJ)": 53.0, "r²SCAN-D4": 45.4, "ωB97M(2)": 61.1, "CCSD(T)": 59.6}, "agreement": "The 5 values agree on its sign. They span 16 kJ/mol, or 26% of ωB97M-V's.", "its_parts_kJ_per_mol": {"ωB97M-V electronic energy": 63.4, "spin–orbit shift": -0.7, "ωB97M-V zero-point energy": 4.5, "heating to 298 K": -6.3}, "ωB97M-V_entropy_at_298_K_J_per_mol_K": -147, "ωB97M-V_Gibbs_energy_at_1_bar_kJ_per_mol": {"298 K": 105, "500 K": 135, "700 K": 166}, "D3(BJ)_dispersion's_part_of_PBE0's_value_kJ_per_mol": -11.3}, "saddle_in_ωB97M-V_with_PBE0's_charges_and_orders": {"imaginary_wavenumber_cm⁻¹": 96, "breaking": [{"bond": "N–H", "length_Å": 1.136, "order": 0.58}, {"bond": "W–Br", "length_Å": 3.782, "order": 0.14}], "forming": [{"bond": "Br–H", "length_Å": 1.872, "order": 0.32}, {"bond": "W–N", "length_Å": 2.155, "order": 0.56}], "moving_hydrogen's_intrinsic_charge_e": 0.27, "centre's_intrinsic_charge_e": 1.45, "atoms_Å": "W 0.000 0.000 0.000; O -1.329 -0.571 0.793; Br -3.142 0.451 -2.056; Br 0.292 -1.764 -1.622; Br 1.884 -0.623 1.313; Br -0.050 2.277 0.850; N -0.233 1.104 -1.835; H -1.338 0.952 -2.050; H -0.071 2.103 -1.776; H 0.264 0.723 -2.633"}}, "rates": {"method": "Transition-state theory for this one path, with no tunnelling or recrossing, for a free precursor molecule in 100 Pa of the co-reactant. It's capped where the step or its reverse would outrun the collisions of hard spheres 5 Å across. Where the two bind by over about 90 kJ/mol, most of the precursor can be held as their complex, and reacts more slowly than this. It's the forward rate alone, in the high-pressure limit, so a small molecule at a reactor's pressure can be far slower, and a surface far faster. The rates aren't checked against measurements, and an error of 10 kJ/mol changes one 8-fold at 300 °C. The methods share their entropies, whose error can be tenfold too, and isn't in the spread.", "200 °C": {"log10_of_the_rate_per_s": {"ωB97M-V": -4.5, "PBE0-D3(BJ)": -3.6, "r²SCAN-D4": -2.8, "ωB97M(2)": -4.5, "CCSD(T)": -4.4}, "spread_across_methods_in_powers_of_ten": 1.7, "in_ωB97M-V": {"set_by": "the saddle", "ΔH_kJ_per_mol": 60, "log10_of_the_prefactor_of_exp(−ΔH/RT)_per_s": 2.1}}, "300 °C": {"log10_of_the_rate_per_s": {"ωB97M-V": -3.3, "PBE0-D3(BJ)": -2.6, "r²SCAN-D4": -1.9, "ωB97M(2)": -3.3, "CCSD(T)": -3.2}, "spread_across_methods_in_powers_of_ten": 1.4, "in_ωB97M-V": {"set_by": "the saddle", "ΔH_kJ_per_mol": 60, "log10_of_the_prefactor_of_exp(−ΔH/RT)_per_s": 2.2}}, "400 °C": {"log10_of_the_rate_per_s": {"ωB97M-V": -2.4, "PBE0-D3(BJ)": -1.8, "r²SCAN-D4": -1.2, "ωB97M(2)": -2.5, "CCSD(T)": -2.3}, "spread_across_methods_in_powers_of_ten": 1.2, "in_ωB97M-V": {"set_by": "the saddle", "ΔH_kJ_per_mol": 61, "log10_of_the_prefactor_of_exp(−ΔH/RT)_per_s": 2.3}}}, "species": [{"species": "WOBr4", "name": "tetrabromooxotungsten", "formula": "Br4OW", "spin": "singlet", "starts_relaxed": {"by the learned potential": 16, "by DFT, until clearly higher": 3}, "in_PBE0-D3(BJ)": {"bonds_to_the_centre": [{"ligand": "O", "count": 1, "distances_Å": {"W–O": 1.661}, "bond_order": 1.99, "relaxed_force_constant_N_per_m": 1012, "ligand's_intrinsic_charge_e": -0.4}, {"ligand": "Br", "count": 4, "distances_Å": {"W–Br": 2.441}, "bond_order": 0.91, "relaxed_force_constant_N_per_m": 182, "ligand's_intrinsic_charge_e": -0.25}], "angles_degrees": {"Br–W–Br": [87, 153], "Br–W–O": [104]}, "centre's_charge_e": {"intrinsic": 1.38, "Bader": 2.41}, "dipole_moment_D": 0.7, "highest_filled_level_eV": -8.02, "orbital_gap_eV": 3.07, "zero_point_energy_kJ_per_mol": 18.1, "entropy_at_298_K_J_per_mol_K": 426, "strongest_harmonic_infrared_bands_[cm⁻¹,km/mol]": [[233, 17], [254, 1], [276, 177], [1087, 81]], "atoms_Å": "W 0.000 0.000 0.000; O -0.676 -0.712 1.339; Br -1.926 0.568 -1.387; Br 0.376 -1.869 -1.523; Br 2.396 -0.070 0.460; Br 0.097 2.366 0.592"}}, {"species": "NH3", "name": "ammonia", "formula": "H3N", "smiles": "N", "spin": "singlet"}, {"species": "WOBr3(NH2)", "name": "amidotribromooxotungsten", "formula": "H2Br3NOW", "spin": "singlet", "starts_relaxed": {"by the learned potential": 24, "by DFT, until clearly higher": 5}, "in_PBE0-D3(BJ)": {"bonds_to_the_centre": [{"ligand": "O", "count": 1, "distances_Å": {"W–O": 1.664}, "bond_order": 1.99, "relaxed_force_constant_N_per_m": 996, "ligand's_intrinsic_charge_e": -0.43}, {"ligand": "Br", "count": 3, "distances_Å": {"W–Br": 2.47}, "bond_order": 0.81, "relaxed_force_constant_N_per_m": 71, "ligand's_intrinsic_charge_e": -0.33}, {"ligand": "NH2", "count": 1, "distances_Å": {"W–N": 1.917}, "bond_order": 1.18, "relaxed_force_constant_N_per_m": 405, "ligand's_intrinsic_charge_e": -0.09}], "angles_degrees": {"Br–W–Br": [85, 140], "Br–W–N": [88, 160], "Br–W–O": [101, 110], "N–W–O": [98]}, "centre's_charge_e": {"intrinsic": 1.5, "Bader": 2.53}, "dipole_moment_D": 4.11, "highest_filled_level_eV": -7.59, "orbital_gap_eV": 3.81, "zero_point_energy_kJ_per_mol": 83.2, "entropy_at_298_K_J_per_mol_K": 434, "strongest_harmonic_infrared_bands_[cm⁻¹,km/mol]": [[624, 111], [707, 84], [1085, 106], [1544, 63], [3561, 159]], "atoms_Å": "W 0.000 0.000 0.000; O -1.272 -0.875 -0.620; Br 2.019 -0.326 -1.386; Br -0.229 2.135 -1.229; Br -0.741 1.302 1.963; N 0.686 -1.323 1.205; H 0.248 -2.230 1.289; H 1.487 -1.239 1.815"}}, {"species": "HBr", "name": "hydrogen bromide", "formula": "HBr", "smiles": "Br", "spin": "singlet"}], "notes_on_the_results": {"doubts": ["The DFT code warned of the saddle in ωB97M-V (changed spin), so that method's value is less sure.", "The DFT code warned of the saddle in ωB97M(2) (changed spin), so that method's value is less sure.", "The DFT code warned of the saddle in r²SCAN-D4 (changed spin), so that method's value is less sure."]}, "run_times": ["search over shapes, conformers and spins, with the learned potential OrbMol-v2, 4 runs (2 to 8 atoms): 10 to 39 s each on 4 vCPUs (AMD EPYC).", "PBE0-D3(BJ) relaxations and vibrations, in the DFT code, 2 runs (6 to 8 atoms): 614 to 1,320 s each on 8 vCPUs (AMD EPYC).", "single points in four functionals, with PBE0's charges and bond orders, in the DFT code, 4 runs (6 to 10 atoms): 153 to 349 s each on 8 vCPUs (AMD EPYC, Intel Xeon).", "PBE0-D3(BJ) relaxations and vibrations, in the DFT code, 2 runs (2 to 4 atoms): 6 to 7 s each on 4 vCPUs (AMD EPYC).", "single points in four functionals, with PBE0's charges and bond orders, in the DFT code, 3 runs (2 to 4 atoms): 7 to 15 s each on 4 vCPUs (AMD EPYC).", "PBE0 single points without and with spin–orbit coupling, in the DFT code, 6 runs (2 to 8 atoms): 3 to 27 s each on 4 vCPUs (AMD EPYC).", "CCSD(T) in a triple-zeta basis, and MP2 in a quadruple-zeta one, in the DFT code, 3 runs (6 to 8 atoms): 183 to 227 s each on 16 vCPUs (AMD EPYC).", "CCSD(T) in a triple-zeta basis, and MP2 in a quadruple-zeta one, in the DFT code, 3 runs (2 to 4 atoms): 3 to 4 s each on 4 vCPUs (AMD EPYC).", "search for the saddle point, with the learned potential OrbMol-v2 (10 atoms): 56 s on 4 vCPUs (AMD EPYC).", "PBE0-D3(BJ) saddle search and vibrations, in the DFT code (10 atoms): 3,501 s on 8 vCPUs (AMD EPYC).", "ωB97M-V saddle search, relaxations and vibrations, in the DFT code (10 atoms): 1,514 s on 16 vCPUs (AMD EPYC).", "PBE0 single points without and with spin–orbit coupling, in the DFT code (10 atoms): 192 s on 8 vCPUs (AMD EPYC).", "CCSD(T) in a triple-zeta basis, and MP2 in a quadruple-zeta one, in the DFT code (10 atoms): 21 s on one H200."]}